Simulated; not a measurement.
{"formula": "ZrNiRhGa", "space_group": "I-4m2", "property": "relaxed structure and formation energy", "method": {"name": "r²SCAN", "program": "dft", "known_error": "On alloys and other crystals with few anions or none in our tests, it missed measured formation enthalpies by 0.05 eV per atom and volumes by 1.5% on average. Its competing phases and elements may have used any of our builds. Put on one zero, their energies agreed within 0.13 meV per atom in nine of ten, but about one magnetic run in fifty ended in another state."}, "notes": ["A learned potential took the relaxation's first steps, and DFT finished it. No distortion of lower symmetry was looked for, except any that an order of spins or orbitals brings, so the crystal may be unstable against one.", "The hull is built from a list of measured and predicted phases of these elements, in the same method. Most of those were relaxed by a learned potential and then loosely by DFT, which in a few left the potential's cell as it was.", "In our tests the cohesive energies of 22 transition metals missed by 0.4 eV per atom on average, and a compound carries its elements' errors in proportion.", "The states at the Fermi level are averaged over about 0.1 eV.", "Our list of phases has no other structure of this formula, so none was compared."], "values": {"formation_energy_eV_per_atom": -0.685, "energy_above_hull_meV_per_atom": 91, "cohesive_energy_eV_per_atom": 5.34, "band_gap_eV": 0.0, "states_at_fermi_level_per_eV_per_atom": 0.22, "unenhanced_sommerfeld_coefficient_mJ_per_K2_per_mol_of_atoms": 0.52, "density_g_per_cm3": 9.04, "volume_Å3_per_atom": 14.82, "magnetic_order": "none", "dimensions_of_bonding": 3, "is_polar": false, "nearest_neighbours_Å": {"Ni–Ga": 2.72, "Zr–Ni": 2.72, "Zr–Rh": 2.72}, "neighbours": {"Zr": "4 Ni at 2.72 Å, 4 Rh at 2.72 Å and 4 Ga at 2.86 Å [cuboctahedron]", "Ni": "4 Zr at 2.72 Å, 4 Ga at 2.72 Å and 4 Rh at 2.86 Å [cuboctahedron]", "Rh": "4 Zr at 2.72 Å, 4 Ga at 2.72 Å and 4 Ni at 2.86 Å [cuboctahedron]", "Ga": "4 Ni at 2.72 Å, 4 Rh at 2.72 Å and 4 Zr at 2.86 Å [cuboctahedron]"}, "lowest_mixture_of_other_formulas": [{"formula": "Ni2ZrGa", "space_group": "P6_3/mmc", "share_of_atoms": 0.5, "formation_energy_eV_per_atom": -0.606, "structure_is_from": "OQMD"}, {"formula": "Rh2ZrGa", "space_group": "I4/mmm", "share_of_atoms": 0.5, "formation_energy_eV_per_atom": -0.945, "structure_is_from": "OQMD"}], "energy_above_that_mixture_meV_per_atom": 91}, "structure": {"cell": {"a": 4.044, "c": 7.247}, "sites": [["Zr", "2a", 0, 0, 0], ["Ni", "2c", 0, 0.5, 0.25], ["Rh", "2d", 0, 0.5, 0.75], ["Ga", "2b", 0, 0, 0.5]], "relaxed_in": "r²SCAN", "before_relaxation": {"source": "a calculated one from the Alexandria database", "space_group": "I-4m2", "cell": {"a": 4.069, "c": 7.375}, "sites": [["Zr", "2a", 0, 0, 0], ["Ni", "2c", 0, 0.5, 0.25], ["Rh", "2d", 0, 0.5, 0.75], ["Ga", "2b", 0, 0, 0.5]]}}, "notes_on_the_results": {"notes": ["The formation energy is relative to ω-Zr (lower in r²SCAN than its usual form), ferromagnetic fcc Ni, fcc Rh and α-Ga.", "The Ni₂ZrGa in the mixture lies 66 meV per atom below a measured form, which is in space group Fm-3m (COD 1522464).", "No lower state came from starting with parallel or opposed spins.", "It has no gap, as the valence and conduction bands overlap, by at least 0.64 eV."]}, "run_times": {"relaxation_and_ground_state": ["The learned potential PET-OMat, first guess at the structure, which DFT may not use (4 atoms): 9 s on 4 vCPUs (AMD EPYC).", "r²SCAN single point, 8 runs: from 7 s (4 atoms, 576 k-points, light settings) to 43 s (8 atoms, 288 k-points, spin-polarised, light settings) on 4 vCPUs (Intel Xeon), summing to 2.6 min.", "r²SCAN relaxation (4 atoms, 600 k-points, 5 steps): 13 s on 4 vCPUs (Intel Xeon).", "r²SCAN relaxation (4 atoms, 3,456 k-points, 5 steps): 19 s on 16 vCPUs (Intel Xeon).", "r²SCAN single point with band energies, 3 runs (4 atoms, 800 k-points): from 11 s (bands at 15 k-points) to 21 s (bands at 301 k-points) on 4 vCPUs (Intel Xeon), summing to 47 s.", "r²SCAN single point with band energies (4 atoms, 800 k-points, bands at 1,203 k-points): 10 s on 16 vCPUs (AMD EPYC).", "Together these used 23 vCPU-minutes."]}}